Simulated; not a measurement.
{"formula": "C2H3N5O2", "space_group": "P2_12_12_1", "property": "spin–orbit splittings at the band edges", "method": {"name": "r²SCAN with spin–orbit coupling", "program": "dft", "known_error": "In our tests on 11 semiconductors with no atom heavier than tellurium, r²SCAN's split-off energies were typically 5% under the measured ones (in Carrier and Wei, arXiv:cond-mat/0403409), while its gaps are usually too narrow, and its spin splittings have had only one test against measurement (Sakano et al., arXiv:1205.3005)."}, "notes": ["The bands, and so the gap, were made self-consistent with spin–orbit coupling, with no atom moved.", "Coordinates of k are in the reciprocal axes of the conventional cell.", "The remaining notes are on the crystal's structure and ground state.", "In a crystal of molecules, the gap in r²SCAN+rVV10 was typically 35 to 45% narrower than by G₀W₀ in our tests."], "structure": {"cell": {"a": 3.406, "b": 9.293, "c": 13.967}, "sites": [["C", "4a", 0.0615, 0.1982, 0.3955], ["C", "4a", 0.2031, 0.0064, 0.844], ["H", "4a", 0.0215, 0.8102, 0.1044], ["H", "4a", 0.0733, 0.0905, 0.8007], ["H", "4a", 0.1972, 0.8963, 0.4807], ["O", "4a", 0.0533, 0.0245, 0.156], ["O", "4a", 0.1716, 0.793, 0.5827], ["N", "4a", 0.032, 0.1086, 0.4673], ["N", "4a", 0.1606, 0.7931, 0.7375], ["N", "4a", 0.1797, 0.9832, 0.4336], ["N", "4a", 0.2312, 0.1407, 0.1577], ["N", "4a", 0.2225, 0.1309, 0.3179]], "relaxed_in": "r²SCAN+rVV10", "starting_structure": "a measured one from the Crystallography Open Database"}, "values": {"r²SCAN_gap_without_the_coupling_eV": 3.93, "r²SCAN_gap_with_the_coupling_eV": 3.93, "valence_top_at": "near k = (0.11, 0, 0)", "conduction_bottom_at": "near k = (0.44, 0.25, 0)", "valence_spin_splitting_meV": 1, "conduction_spin_splitting_meV": 0}, "ground_state": {"method": "r²SCAN+rVV10", "program": "dft", "energy_above_hull_meV_per_atom": 576, "magnetic_order": "none"}, "notes_on_the_results": {"notes": ["Without the coupling, neither edge is a threefold level that lies clear of the other bands, so no split-off energy is given.", "Spins at the valence edge: the band's two branches lie within 1 meV of each other. The edge is a valley away from the k-points at which time reversal makes them meet, so it has no linear coefficient.", "Spins at the conduction edge: the band's two branches lie within 1 meV of each other. The edge lies 0.198 Å⁻¹ from the zone-boundary point k = (0.5, 0, 0), where time reversal makes them meet, and 14 meV lower than the band there. That is more than the splitting, so the edge has been moved by something else, and no linear coefficient describes it.", "The remaining notes are on the crystal's structure and ground state.", "Its volume ends 6% smaller than in the measured structure from which it began. The calculation leaves out thermal and zero-point expansion.", "Another structure of this formula, a measured one (COD 4037665) in space group Iba2, made of separate C₂H₃O₂N₅ molecules whose atoms are bonded differently, lies 22 meV per atom below the crystal."]}, "run_times": {"this_property": ["r²SCAN single point (48 atoms, 20 k-points): 23 s on 4 vCPUs (AMD EPYC).", "r²SCAN single point (48 atoms, 84 k-points): 16 s on 16 vCPUs (AMD EPYC).", "r²SCAN single point with band energies, 3 runs (48 atoms, 20 k-points): from 11 s (bands at 8 k-points) to 25 s (bands at 58 k-points) on 16 vCPUs (AMD EPYC), summing to 53 s.", "r²SCAN+SOC single point with band energies (48 atoms, 20 k-points, with a search for the band edges over many further k-points): 1.8 min on 16 vCPUs (AMD EPYC).", "Together these used 48 vCPU-minutes."]}}